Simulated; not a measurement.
{"formula": "YbGa2Se4", "space_group": "Cccm", "property": "a calculation that gave no result", "of": {"calculation": "the electrons' response", "settings": {"functional": "hse06"}}, "method": {"name": "the electrons' response in HSE06, for the crystal as relaxed in r²SCAN+rVV10", "program": "dft"}, "notes": ["The remaining notes are on the crystal's structure and ground state.", "r²SCAN binds trivalent Yb too weakly, by about 0.6 eV for each Yb atom beyond its usual error, and divalent YbCl₂ by 0.4, in our tests against measurement.", "The ground state's two gaps alone don't show whether spin–orbit coupling has inverted the bands."], "caution": "The crystal's structure or ground state is in some doubt; see the notes after the results.", "structure": {"cell": {"a": 6.275, "b": 10.412, "c": 10.464}, "sites": [["Yb", "4a", 0, 0, 0.25], ["Ga", "8l", 0.0019, 0.2651, 0], ["Se", "8k", 0.25, 0.25, 0.1769], ["Se", "8l", 0.228, 0.9259, 0]], "relaxed_in": "r²SCAN+rVV10", "starting_structure": "a calculated one from the Materials Project"}, "ground_state": {"method": "r²SCAN+rVV10", "program": "dft", "energy_above_hull_meV_per_atom": 21, "magnetic_order": "none"}, "notes_on_the_results": {"notes": ["The hybrid's run starts from a semilocal one with whole bands filled, and that did not reach self-consistency, as can happen where it has no gap.", "The remaining notes are on the crystal's structure and ground state.", "r²SCAN puts ytterbium's filled 4f states too high, which often closes a gap. In that functional the crystal's electrons nearly fill whole bands, so the real one may well be a semiconductor."]}, "run_times": {"this_calculation": ["HSE06 single point (14 atoms, 32 k-points): 2.1 min on 16 vCPUs (Intel Xeon).", "HSE06 DFPT permittivity and Born charges with their ground state, with its SCF unconverged, 2 runs (14 atoms, 32 k-points): 21 to 35 s each on 32 vCPUs.", "Together these used 63 vCPU-minutes."]}}